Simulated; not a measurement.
{"formula": "CsBBr3", "space_group": "Pnnm", "property": "electric field gradients and quadrupole couplings", "method": {"name": "r²SCAN+rVV10", "program": "dft", "known_error": "In our tests on 74 crystals, 83 quadrupole couplings of various elements lay typically 10% from the measured ones, and within 25% four times in five, though small ones can be far off."}, "notes": ["The gradients are for atoms at rest. Vzz is the tensor's principal value of largest size. A coupling is the size of eQVzz/h, for the isotope's tabulated quadrupole moment Q (Stone, IAEA, INDC(NDS)-0833, 2021). A site's number counts its element's sites in the structure's order.", "The remaining notes are on the crystal's structure and ground state.", "The gap of a halide in r²SCAN+rVV10 is typically 25 to 35% too narrow, by our tests."], "structure": {"cell": {"a": 7.752, "b": 10.601, "c": 7.376}, "sites": [["Cs", "4g", 0.0157, 0.2455, 0], ["B", "4g", 0.4091, 0.5448, 0], ["Br", "4g", 0.467, 0.7351, 0], ["Br", "8h", 0.2419, 0.0087, 0.2747]], "relaxed_in": "r²SCAN+rVV10", "starting_structure": "a calculated one from the Alexandria database"}, "values": {"sites": {"Cs": {"Vzz_1e21_V_per_m2": 1.91, "asymmetry": 0.62, "isotope": "133Cs", "quadrupole_coupling_size_MHz": 0.159, "highest_NQR_line_MHz": 0.033}, "B": {"Vzz_1e21_V_per_m2": -2.35, "asymmetry": 0.01, "isotope": "11B", "quadrupole_coupling_size_MHz": 2.3, "highest_NQR_line_MHz": 1.15}, "Br1": {"Vzz_1e21_V_per_m2": 41.7, "asymmetry": 0.0, "Vzz_axis": "towards a neighbouring B", "isotope": "79Br", "quadrupole_coupling_size_MHz": 311, "highest_NQR_line_MHz": 156}, "Br2": {"Vzz_1e21_V_per_m2": 41.6, "asymmetry": 0.0, "Vzz_axis": "towards a neighbouring B", "isotope": "79Br", "quadrupole_coupling_size_MHz": 310, "highest_NQR_line_MHz": 155}}}, "ground_state": {"method": "r²SCAN+rVV10", "program": "dft", "energy_above_hull_meV_per_atom": 5, "magnetic_order": "none"}, "notes_on_the_results": {"notes": ["By Löwdin's projections, Br1's p orbital along the axis of Vzz holds 1.45 electrons, and the two across it 1.86 each on average; Br2's p orbital along the axis of Vzz holds 1.45 electrons, and the two across it 1.86 each on average. These counts move charge from anions to cations, so they compare only between sites with like neighbours, and to about 0.03 electron. In our tests such counts followed large changes of a gradient, but not always those of about 10%."]}, "run_times": {"this_property": ["r²SCAN+rVV10 single point with electric field gradients (20 atoms, 72 k-points): 10 s on 16 vCPUs (Intel Xeon).", "r²SCAN+rVV10 single point (20 atoms, 72 k-points): 15 s on 16 vCPUs (Intel Xeon).", "Together these used 6.7 vCPU-minutes."]}}